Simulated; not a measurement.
{"formula": "Cu3Zn2Al", "space_group": "Cmmm", "property": "electric field gradients and quadrupole couplings", "method": {"name": "r²SCAN", "program": "dft", "known_error": "In our tests on 74 crystals, 83 quadrupole couplings of various elements lay typically 10% from the measured ones, and within 25% four times in five, though small ones can be far off."}, "notes": ["The gradients are for atoms at rest. Vzz is the tensor's principal value of largest size. A coupling is the size of eQVzz/h, for the isotope's tabulated quadrupole moment Q (Stone, IAEA, INDC(NDS)-0833, 2021). A site's number counts its element's sites in the structure's order."], "caution": "Some of these results are doubtful; see the notes after them.", "structure": {"cell": {"a": 4.077, "b": 12.223, "c": 3.027}, "sites": [["Cu", "2a", 0, 0, 0], ["Cu", "4i", 0, 0.3338, 0], ["Zn", "4j", 0, 0.1671, 0.5], ["Al", "2c", 0.5, 0, 0.5]], "relaxed_in": "r²SCAN", "starting_structure": "a calculated one from the Alexandria database"}, "values": {"sites": {"Cu1": {"Vzz_1e21_V_per_m2": -1.41, "asymmetry": 0.14, "Vzz_axis": "along b", "isotope": "63Cu", "quadrupole_coupling_size_MHz": 7.51, "highest_NQR_line_MHz": 3.77}, "Cu2": {"Vzz_1e21_V_per_m2": -0.84, "asymmetry": 0.55, "Vzz_axis": "along a", "isotope": "63Cu", "quadrupole_coupling_size_MHz": 4.47, "highest_NQR_line_MHz": 2.35}, "Zn": {"Vzz_1e21_V_per_m2": 0.23, "asymmetry": 0.26, "isotope": "67Zn", "quadrupole_coupling_size_MHz": 0.68, "highest_NQR_line_MHz": 0.201}, "Al": {"Vzz_1e21_V_per_m2": 0.21, "asymmetry": 0.53, "isotope": "27Al", "quadrupole_coupling_size_MHz": 0.762, "highest_NQR_line_MHz": 0.218}}}, "ground_state": {"method": "r²SCAN", "program": "dft", "energy_above_hull_meV_per_atom": 13, "magnetic_order": "none"}, "notes_on_the_results": {"notes": ["At Cu1, a coarser mesh of k-points changes the gradient by 5%.", "At Cu2, a coarser mesh of k-points changes the gradient by 8%.", "By Löwdin's projections, Cu1's d orbitals hold 9.77 electrons, and dxy + dx²−y² − (dxz + dyz)/2 − dz² is −0.04, with z along the axis of Vzz; Cu2's d orbitals hold 9.79 electrons, and dxy + dx²−y² − (dxz + dyz)/2 − dz² is −0.02, with z along the axis of Vzz. These counts move charge from anions to cations, so they compare only between sites with like neighbours, and to about 0.03 electron. A positive imbalance makes Vzz more positive, but uneven p orbitals, which aren't counted, often outweigh it.", "At Zn and Al, a coarser mesh of k-points may change the gradient by up to a quarter, or by 0.04 × 10²¹ V/m² where it is small."]}, "run_times": {"this_property": ["r²SCAN single point with electric field gradients (6 atoms, 5,400 k-points): 19 s on 16 vCPUs (AMD EPYC).", "r²SCAN single point with electric field gradients (6 atoms, 2,496 k-points): 28 s on 4 vCPUs (AMD EPYC).", "r²SCAN single point (6 atoms, 1,188 k-points): 27 s on 4 vCPUs (AMD EPYC).", "Together these used 8.7 vCPU-minutes."]}}